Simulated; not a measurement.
{"formula": "Mg3Ag", "space_group": "P6_3cm", "property": "optical response and colour of a metal", "method": {"name": "r²SCAN", "program": "dft", "known_error": "In our tests on 21 metals, its reflectance near 633 nm missed the measured one by 4 percentage points in the median, but by 19 to 28 in copper, TiN and AuAl₂, and in an earlier test by 38 in VN."}, "notes": ["The spectrum is that of independent particles, without local fields or spin–orbit coupling. The free electrons' damping isn't calculated, but taken as 0.1 eV. The transitions between bands are smeared by 0.1 eV, and their lifetimes, which would smooth peaks and dips, are left out.", "A reflectance is a flat surface's at normal incidence, and the colour is that of its mirror reflection in daylight. They and ε are means over polarisations. The film is free-standing and has that mean ε, and the sunlight is AM1.5G. The sphere is far smaller than the wavelength, and a value for a range is a mean over photon energy.", "r²SCAN puts the filled d bands of Ag too high, so any transitions from them begin too low, in a true metal by some tenths of an eV.", "The lowest plasmon is taken as the first energy at which ε₁ rises through zero with an ε₂ under 2, or under 5 if that zero is sharp. The strongest peak of energy loss can lie far higher. Over 8 eV ε₁ often grazes zero, so the plasmon can be many eV wide, and another zero could have counted. Its energy hasn't been tested against measurement."], "values": {"unscreened_plasma_energy_of_free_electrons_eV": 5.9, "least_unscreened_plasma_energy_over_polarisations_eV": 5.36, "polarisation_of_plasmon_and_onset": "across c", "lowest_plasmon_eV": 9.83, "interband_onset_eV": null, "reflectance_percent": {"450 nm": 81, "550 nm": 80, "633 nm": 77, "650 nm": 76}, "permittivity_at_633_nm": {"ε1": -24, "ε2": 25}, "interband_ε2": {"0.5 eV": 50, "0.75 eV": 35, "1 eV": 25, "1.25 eV": 42, "1.5 eV": 38, "2 eV": 23, "3 eV": 5.3, "5 eV": 1.1}, "plasmonic_quality_−ε1/ε2_at_633_nm": 0.96, "colour_CIELAB": {"L*": 91, "a*": -1, "b*": -1, "C*": 2}, "sunlight_absorbed_by_an_opaque_piece_percent": 22, "daylight_through_a_10_nm_film_percent": 18, "width_of_hyperbolic_range_eV": 0.0, "absorption_of_a_small_sphere_in_water_um2_per_um3": {"400 to 700 nm": 8.9, "700 to 1350 nm": 3.2}, "mean_interband_ε2_from_800_to_2500_nm": 37}, "structure": {"cell": {"a": 8.165, "c": 8.575}, "sites": [["Mg", "2a", 0, 0, 0], ["Mg", "4b", "1/3", "2/3", 0.1322], ["Mg", "6c", 0.2814, 0, 0.2467], ["Mg", "6c", 0.3741, 0, 0.9053], ["Ag", "6c", 0.3289, 0, 0.5754]], "relaxed_in": "r²SCAN", "starting_structure": "a calculated one from the Alexandria database"}, "ground_state": {"method": "r²SCAN", "program": "dft", "energy_above_hull_meV_per_atom": 5, "magnetic_order": "none"}, "notes_on_the_results": {"notes": ["The free electrons' plasma energy is 5.90 eV (6.1 across c and 5.4 along c). The plasmon is given for light polarised across c, where the crystal conducts best. With the transitions between bands, the lowest plasmon lies at 9.83 eV, where that polarisation's ε₁ rises through zero and ε₂, with the free electrons' part, is 0.59.", "Up to 8 eV, the mean ε₂ of the transitions between bands has local peaks of 47 at 1.4 eV and 1.3 at 5.6 eV. For light polarised across c, the ε₂ of the transitions between bands is already over 1 at 0.3 eV, the lowest energy that is looked at, so no onset is given. A clear window, in which it stays under 1 just above the plasmon, is looked for only where the plasmon lies under 5 eV.", "At 633 nm, depending on the polarisation, it reflects 76% across c and 80% along c, a contrast of 4 points.", "Between 0.5 and 5 eV, a small sphere of it in water absorbs with its most prominent peak at 4.99 eV, where its cross-section for each volume is 476 μm² per μm³ and ε is −3.4 + 1.1i. The sphere's plasmon needs ε₁ near −3.5 and a small ε₂.", "From 1.03 eV to 1.30 eV, ε₁ is negative for one polarisation and positive for another. But to count as hyperbolic it has to be larger in size than ε₂ in both, and no such range is 0.05 eV wide. Within that stretch it comes nearest at 1.16 eV, where ε is −19 + 29i across c and 16 + 50i along c."]}, "run_times": {"this_property": ["r²SCAN single point with independent-particle optics (24 atoms, 135 k-points, 291 bands, k·p interpolation between the k-points): 8.1 min on 4 vCPUs (Intel Xeon)."]}}